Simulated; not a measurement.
{"formula": "Ca2Ga5Sn", "space_group": "Cmcm", "property": "plasma frequency and Fermi velocity", "method": {"name": "r²SCAN", "program": "The DFT code and BoltzTraP2 26.3.1", "known_error": "In our tests on 28 metals, its plasma frequencies missed the measured ones by 13% in the median and were mostly too high, most of all in the magnets Fe and FeSn, at 1.7 and 2.6 times the measured."}, "notes": ["BoltzTraP2 interpolated the bands from 5449 irreducible k-points. The sums over the Fermi surface are at 300 K, without spin–orbit coupling. The plasma frequency is Drude's, unscreened. All electrons are taken to have one mean free path λ, which isn't calculated. Correlations that make electrons heavier are left out."], "structure": {"cell": {"a": 4.432, "b": 18.008, "c": 8.844}, "sites": [["Ca", "4a", 0, 0, 0], ["Ca", "4c", 0, 0.2016, 0.25], ["Ga", "4c", 0, 0.4154, 0.25], ["Ga", "8f", 0, 0.1898, 0.6066], ["Ga", "8f", 0, 0.3492, 0.5051], ["Sn", "4c", 0, 0.5641, 0.25]], "relaxed_in": "r²SCAN", "starting_structure": "a calculated one from the Alexandria database"}, "values": {"plasma_frequency_eV": 3.26, "rms_fermi_velocity_1e5_m_per_s": 5.49, "resistivity_times_mean_free_path_1e-16_ohm_m2": 27.2, "lowest_plasma_frequency_eV": 2.91, "highest_plasma_frequency_eV": 3.87, "resistivity_times_mean_free_path_along_best_axis_1e-16_ohm_m2": 21.0, "resistivity_times_mean_free_path_along_worst_axis_1e-16_ohm_m2": 32.5}, "ground_state": {"method": "r²SCAN", "program": "dft", "energy_above_hull_meV_per_atom": 59, "magnetic_order": "none"}, "notes_on_the_results": {"notes": ["The plasma frequency is 3.87 eV along a, 2.92 along c and 2.91 along b, with a root mean square of 3.26. On their own k-mesh, these sums have 0.30 states per eV and atom at the Fermi level.", "The resistivity times λ is 21.0 × 10⁻¹⁶ Ω m² along a, 31.4 along c and 32.5 along b, with a harmonic mean of 27.2."]}, "run_times": {"this_property": ["r²SCAN single point with band energies, 13 runs (16 atoms, 160 k-points): from 15 s (bands at 64 k-points) to 93 s (bands at 1,938 k-points) on 16 vCPUs, summing to 11 min.", "BoltzTraP2, band interpolation and Boltzmann transport, 5 runs (16 atoms, 6 bands): from 4 s (64 irreducible k-points) to 29 s (1,938 irreducible k-points) on 4 vCPUs (AMD EPYC), summing to 50 s.", "BoltzTraP2, band interpolation and Boltzmann transport (16 atoms, 6 bands, 5,449 irreducible k-points): 88 s on 32 vCPUs (Intel Xeon).", "Together these used 3.7 vCPU-hours."]}}